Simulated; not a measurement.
{"formula": "C10H8Br4N2Pt", "space_group": "Pc", "property": "relaxed structure and formation energy", "method": {"name": "r²SCAN+rVV10", "program": "dft", "known_error": "On molecular and organic crystals with hydrogen in our tests, none with a Hubbard U, it put 14 formation energies 0.1 eV per atom below their measured enthalpies, and made volumes 5% too small, on average. Its competing phases and elements may have used any of our builds. Put on one zero, their energies agreed within 0.13 meV per atom in nine of ten, but about one magnetic run in fifty ended in another state."}, "notes": ["The values with spin–orbit coupling rest on a further run, with no atom moved. All the others leave it out.", "The hull is built from a list of measured and predicted phases of these elements, in the same method. Most of those were relaxed by a learned potential and then loosely by DFT, which in a few left the potential's cell as it was.", "In our tests the cohesive energies of 22 transition metals missed by 0.4 eV per atom on average, and a compound carries its elements' errors in proportion.", "The formation energy leaves out zero-point energy, which matters with so much hydrogen.", "The cohesive energy is relative to free atoms, and not to free molecules.", "An organic compound can lie far above the hull and still keep, since its bonds change only over high barriers.", "The groups are judged by their atoms' distances, and leave out bonds to metals.", "A label such as N1 counts that element's sites, in the structure's order.", "The formation energy is relative to N₂ molecules, H₂ molecules, fcc Pt, graphite and solid Br₂.", "Our list of phases has no other structure of this formula, so none was compared.", "In a crystal of molecules, the gap in r²SCAN+rVV10 was typically 35 to 45% narrower than by G₀W₀ in our tests."], "structure": {"cell": {"a": 8.271, "b": 6.841, "c": 13.307, "beta": 114.57}, "sites": [["N", "2a", 0, 0.0296, 0], ["N", "2a", 0.0031, 0.3629, 0.1012], ["H", "2a", 0.1138, 0.3743, 0.4048], ["H", "2a", 0.1228, 0.2272, 0.7498], ["H", "2a", 0.4196, 0.2393, 0.5205], ["H", "2a", 0.4243, 0.3512, 0.7782], ["H", "2a", 0.4454, 0.0683, 0.1212], ["H", "2a", 0.4473, 0.3346, 0.1936], ["H", "2a", 0.8505, 0.1905, 0.3976], ["H", "2a", 0.8565, 0.4183, 0.6306], ["Pt", "2a", 0.7925, 0.1954, -0.0004], ["C", "2a", 0.1329, 0.2388, 0.4504], ["C", "2a", 0.1394, 0.3633, 0.7137], ["C", "2a", 0.1628, 0.1053, 0.0626], ["C", "2a", 0.1645, 0.2897, 0.1176], ["C", "2a", 0.3004, 0.1648, 0.5144], ["C", "2a", 0.3056, 0.4331, 0.7298], ["C", "2a", 0.3155, 0.0088, 0.0712], ["C", "2a", 0.3185, 0.391, 0.182], ["C", "2a", 0.9841, 0.1381, 0.4453], ["C", "2a", 0.9895, 0.4684, 0.6479], ["Br", "2a", 0.5548, 0.0202, 0.3755], ["Br", "2a", 0.5612, 0.4082, 0.0115], ["Br", "2a", 0.7921, 0.3794, 0.8374], ["Br", "2a", 0.8045, 0.0117, 0.1629]], "relaxed_in": "r²SCAN+rVV10", "before_relaxation": {"source": "a measured one from the Crystallography Open Database", "space_group": "Pc", "cell": {"a": 8.315, "b": 6.901, "c": 13.442, "beta": 114.13}, "sites": [["N", "2a", 0, 0.0315, 0], ["N", "2a", 0.0062, 0.36, 0.1035], ["H", "2a", 0.1211, 0.3531, 0.4115], ["H", "2a", 0.1325, 0.2552, 0.7522], ["H", "2a", 0.4, 0.2304, 0.5205], ["H", "2a", 0.4101, 0.3709, 0.7776], ["H", "2a", 0.4276, 0.0599, 0.1158], ["H", "2a", 0.4349, 0.337, 0.1954], ["H", "2a", 0.872, 0.1863, 0.4044], ["H", "2a", 0.8809, 0.4226, 0.6404], ["Pt", "2a", 0.7974, 0.1975, 0.0025], ["C", "2a", 0.1331, 0.2363, 0.4513], ["C", "2a", 0.1429, 0.3718, 0.7177], ["C", "2a", 0.1652, 0.1046, 0.0643], ["C", "2a", 0.1691, 0.2853, 0.1193], ["C", "2a", 0.2974, 0.1627, 0.5153], ["C", "2a", 0.3072, 0.4411, 0.7334], ["C", "2a", 0.3143, 0.0091, 0.0721], ["C", "2a", 0.3222, 0.3861, 0.1846], ["C", "2a", 0.9859, 0.1354, 0.4467], ["C", "2a", 0.9937, 0.472, 0.6519], ["Br", "2a", 0.5628, 0.0121, 0.3803], ["Br", "2a", 0.5711, 0.4082, 0.0156], ["Br", "2a", 0.7985, 0.38, 0.8442], ["Br", "2a", 0.8079, 0.0144, 0.162]]}}, "values": {"formation_energy_eV_per_atom": -0.11, "energy_above_hull_meV_per_atom": 223, "cohesive_energy_eV_per_atom": 4.81, "band_gap_eV": 2.19, "gap_is_direct": false, "least_direct_gap_eV": 2.27, "density_g_per_cm3": 3.25, "volume_Å3_per_atom": 13.7, "magnetic_order": "none", "formation_energy_with_spin_orbit_eV_per_atom": -0.109, "band_gap_with_spin_orbit_eV": 2.14, "least_direct_gap_with_spin_orbit_eV": 2.22, "covalent_groups_of_non_metals_per_formula_unit": {"C10H8N2": 1}, "dimensions_of_bonding": 0, "is_polar": true, "nearest_neighbours_Å": {"H–C": 1.08, "N–C": 1.34, "N–Pt": 2.05, "Pt–Br": 2.46}, "neighbours": {"N1 and N2": "2 C at 1.34 to 1.36 Å (121° apart) and 1 Pt at 2.05 to 2.06 Å", "H1, H2, H3, H4, H5, H6, H7 and H8": "1 C at 1.08 Å", "Pt": "2 N at 2.05 and 2.06 Å (80° apart) and 4 Br (2 at 2.46, 1 at 2.48 and 1 at 2.50 Å) [PtN₂Br₄ octahedron, angles 80 to 96°]", "C1, C2, C5, C6, C7 and C8": "1 H at 1.08 Å and 2 C at 1.38 to 1.39 Å (C–C–C 119°)", "C3 and C4": "1 N at 1.36 Å and 2 C at 1.39 to 1.46 Å", "C9 and C10": "1 H at 1.08 Å, 1 N at 1.34 Å and 1 C at 1.38 to 1.39 Å (N–C–C 121°)", "Br1, Br2, Br3 and Br4": "1 Pt at 2.46 to 2.50 Å"}, "lowest_mixture_of_other_formulas": [{"formula": "C", "share_of_atoms": 0.4}, {"formula": "(NH4)2PtBr6", "space_group": "Fm-3m", "share_of_atoms": 0.34, "formation_energy_eV_per_atom": -0.554, "structure_is_by_analogy": true}, {"formula": "NH4Br", "space_group": "P-43m", "share_of_atoms": 0.24, "formation_energy_eV_per_atom": -0.6, "structure_is_from": "the Materials Project"}, {"formula": "Pt", "share_of_atoms": 0.02}], "energy_above_that_mixture_meV_per_atom": 223}, "measured": ["Measured at 200 K: a = 8.315 Å, b = 6.901 Å, c = 13.442 Å and β = 114.13° (Ha, Acta Crystallographica E, 2010; COD 2227419). The relaxed volume is 2.7% smaller. In the measured cell, the relaxed fractional coordinates put every atom but H within 0.07 Å of its measured place, and every H within 0.21 Å. A measured place of H is often rough, above all where it was found with X-rays, which hardly see H and put it too near the atom that it is bonded to."], "notes_on_the_results": {"notes": ["DFT reaches this structure both by itself and after a learned potential has taken the relaxation's first steps. No distortion of lower symmetry was looked for, except any that an order of spins or orbitals brings, so the crystal may be unstable against one.", "The strongest bonds, judged by their lengths, form separate PtC₁₀N₂H₈Br₄ groups, and the shortest contact between those is H–Br at 2.71 Å. Between atoms other than H it is C–C at 3.39 Å.", "No moments survive from a start with parallel spins.", "The band gap is indirect, from Γ to the zone-boundary point k = (0, 0.5, 0). The least direct gap lies at the zone-boundary point k = (0, 0.5, 0). Here k is in the reciprocal axes of the conventional cell."]}, "run_times": {"relaxation_and_ground_state": ["The learned potential PET-MAD, first guess at the structure, which DFT may not use (50 atoms): 22 s on 4 vCPUs (Intel Xeon).", "r²SCAN+rVV10 single point, 3 runs (50 atoms): from 10 s (12 k-points) to 22 s (18 k-points, spin-polarised) on 16 vCPUs (AMD EPYC), summing to 50 s.", "r²SCAN+rVV10 relaxation, 3 runs (50 atoms): from 21 s (12 k-points, 7 steps) to 27 s (60 k-points, 2 steps) on 16 vCPUs (AMD EPYC), summing to 75 s.", "r²SCAN+rVV10 single point with band energies, 2 runs (50 atoms, 18 k-points): 22 s (bands at 30 k-points) and 34 s (bands at 45 k-points) on 16 vCPUs (AMD EPYC).", "r²SCAN+rVV10+SOC single point with band energies (50 atoms, 12 k-points, bands at 12 k-points): 28 s on 16 vCPUs (AMD EPYC).", "Together these used 57 vCPU-minutes."]}}